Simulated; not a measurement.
{"formula": "NaLiLa2Ti4O12", "space_group": "P1", "property": "band gap", "method": {"name": "HSE06, without phonons or spin–orbit coupling, but for the values that name the coupling", "program": "dft", "known_error": "In our tests on 25 oxides of early transition metals to which it gave 2 to 4 eV, HSE06 missed the measured gap, mostly an edge of absorption, by 0.4 eV on average, and was usually too wide."}, "notes": ["Coordinates of k are in the reciprocal axes of the conventional cell."], "caution": "The crystal's structure or ground state is in some doubt; see the notes after the results.", "structure": {"cell": {"a": 5.407, "b": 5.407, "c": 7.918, "alpha": 89.48, "beta": 89.55, "gamma": 89.34}, "sites": [["Na", "1a", 0.003, -0.0038, 0.0017], ["Li", "1a", 0.0602, 0.0585, 0.5611], ["La", "1a", 0.5048, 0.4958, 0.9836], ["La", "1a", 0.525, 0.5155, 0.4784], ["Ti", "1a", 0.0125, 0.5193, 0.7358], ["Ti", "1a", 0.0154, 0.4965, 0.2398], ["Ti", "1a", 0.505, 0.0065, 0.2397], ["Ti", "1a", 0.5221, 0.0063, 0.7367], ["O", "1a", 0.0478, 0.441, 0.4681], ["O", "1a", 0.2398, 0.2277, 0.7563], ["O", "1a", 0.2462, 0.236, 0.1706], ["O", "1a", 0.2871, 0.7165, 0.2179], ["O", "1a", 0.3167, 0.7111, 0.72], ["O", "1a", 0.4517, 0.0372, 0.4681], ["O", "1a", 0.5605, 0.9662, 0.9641], ["O", "1a", 0.7244, 0.3042, 0.7196], ["O", "1a", 0.7274, 0.2762, 0.2174], ["O", "1a", 0.7644, 0.7537, 0.2567], ["O", "1a", 0.8064, 0.795, 0.666], ["O", "1a", 0.9771, 0.5516, 0.9639]], "relaxed_in": "r²SCAN", "starting_structure": "a calculated one from the Alexandria database"}, "values": {"band_gap_eV": 3.85, "gap_type": "direct", "valence_top_at": "zone-boundary point k = (0, 0, 0.5)", "conduction_bottom_at": "zone-boundary point k = (0, 0, 0.5)", "least_direct_gap_eV": 3.85, "band_gap_with_spin_orbit_eV": 3.85}, "ground_state": {"method": "r²SCAN", "program": "dft", "energy_above_hull_meV_per_atom": 31, "band_gap_eV": 2.69, "magnetic_order": "none"}, "notes_on_the_results": {"notes": ["The conduction bands are as low at Γ, to within 0.01 eV.", "Spin–orbit coupling doesn't change the gap in r²SCAN on this structure, and so is taken not to change HSE06's.", "The remaining notes are on the crystal's structure and ground state.", "The crystal's structure is within 0.1 Å of space group Cm.", "Learned potentials relaxed some other structures of this formula and put them higher, and DFT didn't calculate them, so one may still be lower."]}, "run_times": {"this_property": ["HSE06 single point with band energies (20 atoms, 54 k-points, bands at 5 k-points): 70 s on 16 vCPUs (Intel Xeon).", "r²SCAN+SOC single point with band energies (20 atoms, 36 k-points, with a search for the band edges over many further k-points): 2.1 min on 16 vCPUs (Intel Xeon).", "Together these used 53 vCPU-minutes.", "Of these, the runs added for a study of the band edges with spin–orbit coupling (methods run: r²SCAN+SOC) used 34 vCPU-minutes.", "A calculation may also rest on runs that weren't added for it."]}}